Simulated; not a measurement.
{"formula": "GdCoAl4Si2", "space_group": "P4/mmm", "property": "Mössbauer parameters", "of": {"nucleus": "155Gd"}, "method": {"name": "r²SCAN", "program": "dft", "known_error": "In our tests its isomer shifts missed 17 measured ones by 0.02 mm/s on average, of a range of 0.7."}, "notes": ["The parameters are for atoms at rest. Velocities are for the γ ray of 86.5 keV. The coupling is eQVzz, for the ground level's tabulated quadrupole moment Q of +1270 mb (Stone, IAEA, INDC(NDS)-0833, 2021).", "The isomer shift is against a source in SmPd₃, from the density at the nucleus by a straight line that is fitted to the measured shifts of 17 sites. Thirteen of those sites are in closely related silicides, and none is in an oxide. In our tests on three metals, Vzz was 0.4 to 1.6 times the measured one.", "Spin–orbit coupling is left out, which can move the gradients at and beside Gd. In our tests it moved some heavy elements' by next to nothing, and Bi's in Bi₂Se₃ by over half.", "The gradients are those of the magnetic state, whose order, uneven filling of the orbitals or slight distortion can give a site a gradient or an asymmetry that the structure's symmetry forbids.", "The line was fitted to shifts from +0.02 to +0.7 mm/s, so one outside that range may be further off.", "The remaining notes are on the crystal's structure and ground state.", "r²SCAN puts the magnetic metals Cr, Fe and Co too low in energy beside many of their compounds, so one that has been made can seem unstable, most of all where that element is among its competing phases.", "r²SCAN can choose the wrong magnetic order in a metal."], "values": {"sites": {"Gd": {"isomer_shift_mm_per_s": 0.71, "quadrupole_coupling_mm_per_s": 3.7, "Vzz_1e21_V_per_m2": 8.4, "asymmetry": 0.02, "Vzz_axis": "along c"}}}, "structure": {"cell": {"a": 4.069, "c": 8.08}, "sites": [["Gd", "1a", 0, 0, 0], ["Co", "1b", 0, 0, 0.5], ["Al", "4i", 0, 0.5, 0.3401], ["Si", "2h", 0.5, 0.5, 0.1422]], "relaxed_in": "r²SCAN", "starting_structure": "a guess, made by putting other elements into another crystal's structure, and relaxing or resizing it with learned potentials"}, "ground_state": {"method": "r²SCAN", "program": "dft", "energy_above_hull_meV_per_atom": 14, "magnetic_order": "antiferromagnetic"}, "notes_on_the_results": {"notes": ["No hyperfine field is given, since in our tests at Eu and Gd its contact part was 3 to 8 times the whole measured field."]}, "run_times": {"this_property": ["r²SCAN single point with electric field gradients, 2 runs (16 atoms, spin-polarised): 23 s (324 k-points) and 51 s (720 k-points) on 16 vCPUs (Intel Xeon)."]}}